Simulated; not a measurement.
{"formula": "Y6Sb5S", "space_group": "C2/m", "property": "orbital make-up of the electronic states", "method": {"name": "r²SCAN+rVV10, with Löwdin's projections of the states", "program": "our DFT code", "known_error": "In our tests on 61 crystals, our DFT code and VASP agreed within 0.05 eV on a centre and 1 point on a share nine times in ten, but another choice of orbitals often changes a share by 10 to 60% of itself, and typically moves a centre by 0.1 eV, or by 0.3 for an early metal's d and 0.7 for a metal's p."}, "notes": ["Our DFT code projects the states on free atoms' orbitals, made orthogonal by Löwdin's method, and our own script averages over energy, so counts and shares are approximate.", "A shell's centre is the mean energy of the middle 80% of its filled states, over all its element's atoms, and its marks are the means around their 10% and 90% points. Its count includes its share of the bonds, so a formally empty shell has one too.", "Energies are from the Fermi level, and states are counted down to −17 eV. A shell may have gaps between its marks, so its centre is a mean and needn't be a level. Weight in a distant band can pull a mark far out, and the centre too.", "Densities of states are of both spins, and are converged to about 5%, except beside narrow peaks and in dips. Those at the Fermi level are averaged over about 0.1 eV, so beside a steep edge they take in its tail.", "The rest of the states lies in shells that aren't named, such as most elements' outer s, or in no orbital, as between the atoms. Most metals' empty p shells aren't projected on, so their neighbours' counts and shares take in part of that weight.", "The d shell of Y is wide enough to take in part of the neighbours' states, so its weight in the filled states and at the Fermi level can be too high.", "These states are calculated without spin–orbit coupling, which would split Sb 5p."], "structure": {"cell": {"a": 7.453, "b": 12.9, "c": 7.448, "beta": 109.48}, "sites": [["Y", "4i", 0.2591, 0, 0.7486], ["Y", "8j", 0.2424, 0.3383, 0.7433], ["Sb", "2a", 0, 0, 0], ["Sb", "4g", 0, 0.3296, 0], ["Sb", "4h", 0, 0.166, 0.5], ["S", "2d", 0, 0.5, 0.5]], "relaxed_in": "r²SCAN+rVV10", "starting_structure": "a calculated one from the Alexandria database"}, "values": {"filled_shells": {"Y 4d": {"electrons_per_atom": 2.0, "centre_eV": null, "lower_mark_eV": null, "upper_mark_eV": -1.1}, "Sb 5s": {"electrons_per_atom": 1.5, "centre_eV": -9.61, "lower_mark_eV": -10.2, "upper_mark_eV": -8.8}, "Sb 5p": {"electrons_per_atom": 3.9, "centre_eV": -2.73, "lower_mark_eV": -4.1, "upper_mark_eV": -1.6}, "S 3p": {"electrons_per_atom": 4.8, "centre_eV": -4.76, "lower_mark_eV": -5.1, "upper_mark_eV": -3.4}}, "states_at_the_fermi_level_per_eV_per_atom": 0.19, "mean_states_per_eV_per_atom_in_ranges_from_the_fermi_level": {"−1.5 to 0 eV": 0.17, "−0.3 to 0 eV": 0.15, "0 to 0.3 eV": 0.23, "0 to 1.5 eV": 0.45}, "shares_at_the_fermi_level_percent": {"Y 4d": 80, "Sb 5p": 14, "S 3p": 1, "the rest": 5}, "states_at_the_fermi_level_per_eV_per_atom_of_its_element": {"Y 4d": 0.3, "Sb 5s": 0.001, "Sb 5p": 0.064, "S 3p": 0.031}}, "ground_state": {"method": "r²SCAN+rVV10", "program": "our DFT code", "energy_above_hull_meV_per_atom": 16, "magnetic_order": "none"}, "notes_on_the_results": {"notes": ["Part of Y 4d lies far down, among the s bands, which pull its lower mark down to −8.2 eV, and can pull its centre too, which comes out at −3.13 eV, so neither is given as a value.", "Within 1.5 eV of the Fermi level the density of states, per eV and atom and averaged over about 0.1 eV, is highest (0.74) at the upper end of that range. Within 1.5 eV of the Fermi level it is lowest (0.099) at −0.80 eV."]}, "run_times": {"this_property": ["Our DFT code, r²SCAN+rVV10 single point with density of states (12 atoms, 180 k-points, 1,210-point k-mesh for the density of states): 76 s on 16 vCPUs (AMD EPYC)."]}}